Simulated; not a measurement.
{"material": "amorphous Al₀.₅Hf₀.₅O₁.₂₇N₀.₃₂ on InSb", "family": "amorphous insulators on silicon, germanium and other cubic channels", "design": {"channel": "InSb", "host": "Al", "guest": "Hf", "share": 0.5, "nitrogen": 0.2}, "what": "one periodic stack of amorphous Al₀.₅Hf₀.₅O₁.₂₇N₀.₃₂ and InSb(001), with two interfaces", "formula": "Al38Hf38In48N26O106Sb40", "method": "A stack is periodic, with two abrupt interfaces on InSb(001), and has no native oxide, interlayer, hydrogen or fixed charge. Both of the channel's faces end in In. The insulator has just enough extra anions to take the electrons of the faces' cut bonds. The insulator was melted and quenched between the faces by the learned potential PET-MAD, with every mass set to 25 u, under restraints that keep the channel whole, its back bonds free of anions, the anions apart and the film unpolarised. Then r²SCAN relaxed it for up to about eight steps at one k-point, with the channel's inner planes held, and lined up the two sides by the potentials at their atoms. The insulator's edges are medians over 6 cells of the glass alone, which PET-MAD quenched and r²SCAN relaxed. They are from PBE0 with 1/ε∞ of exact exchange, in one snapshot of PET-MAD's zero-point and 300 K vibrations. The channel's edges are HSE06's at r²SCAN's lattice, with the valence edge raised as spin–orbit coupling raises r²SCAN's. The code is our DFT code, but for the channel's lattice and spin–orbit shift and the glass's ε∞, which are VASP's.", "check_against_measurements": {"summary": "This method failed its check, against internal photoemission from one group on 12 channels and photoemission from seven groups on silicon. Between channels, a change in the insulator's conduction edge over the channel's valence edge was 0.68 eV off (root mean square), where 0.5 was allowed and predicting no change gives 0.70. A change of insulator was 0.69 eV off for electrons, against 0.64, and 0.87 for holes, against 0.92. Without silica, both were about twice as far off as predicting no change. Against internal photoemission, the conduction edges of insulators other than silica lay 0.5 eV too low on silicon, on average, and 0.5 eV too high on germanium. Barriers for holes were 0.7 eV too high on average, and Al₂O₃'s and HfO₂'s on silicon 0.9 to 2.3 eV too high. Nine of the alloy channels weren't compared, SiGe among them. The channel's gap, which the barrier for electrons subtracts, is unchecked, as are the density, the permittivity and the bonds.", "properties": {}}, "caveats": ["The potential feels no long-range field, and it sets where the ions near the interface end up, and so the interface's dipole. Melting eight pairs again in r²SCAN moved their mean barriers by up to 0.7 eV, and the standard errors leave that out.", "A stack has a gap if r²SCAN gives it over 0.3 eV at its one k-point. The others are averaged in, and the mean is unsound if they are the majority.", "By our own rule, a cell is partly crystallised if its cations' strongest Bragg peak is over half a perfect crystal's. Glassy ones have 0.15 to 0.4 of it, and some lie between.", "The hybrid's gaps of these glasses can miss those of real films by about 2 eV either way. Silica's is 9.9 eV against a measured 8.9 (Afanas'ev and Stesmans, 2000)."], "caution": "Some of these results are doubtful; see the notes after them.", "against_photoemission": "This very pair wasn't compared. In the check's Al₂O₃ on InSb, the insulator's conduction edge over the channel's valence edge is 0.12 eV above one group's measured value, and the barrier for holes is 0.94 eV above what follows from that group's gap of the insulator. Nitrogen moves the valence edge, and this design may miss by another amount.", "this_stack": {"electron_barrier_ev": 2.728, "hole_barrier_ev": 2.763, "r2scan_gap_at_one_k_point_ev": 1.092}, "mean_of_all_stacks": {"electron_barrier_ev": 2.997, "hole_barrier_ev": 2.497, "percent_with_a_gap": 90.0}, "partly_crystallised": false, "strongest_bragg_peak_of_the_cations": 0.139, "mean_atom_of_the_channel_faces": {"bonds_to_insulator_anions": 2.312, "bonds_to_insulator_cations": 0.438, "bonds_along_the_face": 0.0, "share_with_under_four_bonds": 0.062}, "largest_force_left_ev_angstrom": 0.107, "quench_ps": 13.8, "structure_from_learned_potential": {"lattice_angstrom": [[13.113, 0.0, 0.0], [0.0, 13.113, 0.0], [0.0, 0.0, 33.647]], "sites_fractional": [["In", 0.0341, 0.0123, 0.4916], ["In", 0.2192, 0.2203, 0.4792], ["In", 0.9703, 0.479, 0.4936], ["In", 0.2947, 0.7829, 0.4818], ["In", 0.4768, 0.0473, 0.4947], ["In", 0.7744, 0.2828, 0.467], ["In", 0.4756, 0.5236, 0.4953], ["In", 0.7164, 0.7277, 0.4787], ["Sb", 0.1135, 0.3793, 0.4408], ["Sb", 0.3718, 0.1327, 0.4312], ["Sb", 0.1244, 0.8695, 0.4401], ["Sb", 0.3746, 0.626, 0.4348], ["Sb", 0.6092, 0.394, 0.4408], ["Sb", 0.8828, 0.1127, 0.4392], ["Sb", 0.6089, 0.8904, 0.4427], ["Sb", 0.8724, 0.6189, 0.4394], ["In", 0.0001, 0.2491, 0.39], ["In", 0.2461, 0.9941, 0.3895], ["In", 0.9968, 0.7461, 0.3905], ["In", 0.2434, 0.4946, 0.3901], ["In", 0.5072, 0.258, 0.3888], ["In", 0.7448, 0.9923, 0.3911], ["In", 0.5064, 0.7576, 0.3902], ["In", 0.7472, 0.5003, 0.3895], ["Sb", 0.125, 0.125, 0.341], ["Sb", 0.375, 0.375, 0.341], ["Sb", 0.125, 0.625, 0.341], ["Sb", 0.375, 0.875, 0.341], ["Sb", 0.625, 0.125, 0.341], ["Sb", 0.875, 0.375, 0.341], ["Sb", 0.625, 0.625, 0.341], ["Sb", 0.875, 0.875, 0.341], ["In", 0.0, 0.0, 0.2923], ["In", 0.25, 0.25, 0.2923], ["In", 0.0, 0.5, 0.2923], ["In", 0.25, 0.75, 0.2923], ["In", 0.5, 0.0, 0.2923], ["In", 0.75, 0.25, 0.2923], ["In", 0.5, 0.5, 0.2923], ["In", 0.75, 0.75, 0.2923], ["Sb", 0.125, 0.375, 0.2436], ["Sb", 0.375, 0.125, 0.2436], ["Sb", 0.125, 0.875, 0.2436], ["Sb", 0.375, 0.625, 0.2436], ["Sb", 0.625, 0.375, 0.2436], ["Sb", 0.875, 0.125, 0.2436], ["Sb", 0.625, 0.875, 0.2436], ["Sb", 0.875, 0.625, 0.2436], ["In", 0.0, 0.25, 0.1949], ["In", 0.25, 0.0, 0.1949], ["In", 0.0, 0.75, 0.1949], ["In", 0.25, 0.5, 0.1949], ["In", 0.5, 0.25, 0.1949], ["In", 0.75, 0.0, 0.1949], ["In", 0.5, 0.75, 0.1949], ["In", 0.75, 0.5, 0.1949], ["Sb", 0.125, 0.125, 0.1461], ["Sb", 0.375, 0.375, 0.1461], ["Sb", 0.125, 0.625, 0.1461], ["Sb", 0.375, 0.875, 0.1461], ["Sb", 0.625, 0.125, 0.1461], ["Sb", 0.875, 0.375, 0.1461], ["Sb", 0.625, 0.625, 0.1461], ["Sb", 0.875, 0.875, 0.1461], ["In", 0.9971, 0.0068, 0.0953], ["In", 0.2386, 0.2589, 0.0956], ["In", 0.0047, 0.4976, 0.0949], ["In", 0.2541, 0.7423, 0.0972], ["In", 0.4914, 0.0073, 0.0975], ["In", 0.7478, 0.2552, 0.0968], ["In", 0.5006, 0.499, 0.096], ["In", 0.7473, 0.7511, 0.0996], ["Sb", 0.106, 0.3623, 0.0412], ["Sb", 0.3646, 0.1292, 0.0479], ["Sb", 0.1242, 0.8711, 0.049], ["Sb", 0.3699, 0.6157, 0.0461], ["Sb", 0.6414, 0.3928, 0.046], ["Sb", 0.8719, 0.1386, 0.0437], ["Sb", 0.6226, 0.8782, 0.0545], ["Sb", 0.8808, 0.6432, 0.0514], ["In", 0.9402, 0.263, 0.9766], ["In", 0.2494, 0.9851, 0.9978], ["In", 0.9676, 0.7984, 0.9988], ["In", 0.247, 0.4821, 0.9966], ["In", 0.5204, 0.2457, 0.0086], ["In", 0.7153, 0.0264, 0.0049], ["In", 0.5146, 0.7394, 0.0072], ["In", 0.767, 0.5365, 0.995], ["Hf", 0.7747, 0.9234, 0.9204], ["Al", 0.8746, 0.6637, 0.9186], ["O", 0.5145, 0.1489, 0.829], ["Hf", 0.7294, 0.3449, 0.7417], ["Al", 0.086, 0.056, 0.6397], ["Al", 0.5998, 0.3529, 0.9159], ["O", 0.5703, 0.4882, 0.9201], ["Al", 0.0544, 0.5213, 0.8554], ["N", 0.2384, 0.5347, 0.579], ["O", 0.157, 0.9883, 0.6059], ["O", 0.6164, 0.6321, 0.9839], ["O", 0.9736, 0.3554, 0.8813], ["O", 0.6249, 0.5644, 0.667], ["O", 0.1155, 0.7629, 0.5794], ["O", 0.8305, 0.5877, 0.6401], ["O", 0.3309, 0.0946, 0.8669], ["O", 0.765, 0.8215, 0.529], ["O", 0.0085, 0.2083, 0.826], ["O", 0.2708, 0.2363, 0.8082], ["N", 0.0908, 0.1827, 0.6649], ["Hf", 0.2577, 0.0853, 0.5653], ["Hf", 0.1421, 0.114, 0.716], ["O", 0.642, 0.5761, 0.8466], ["Al", 0.9858, 0.2931, 0.7302], ["Hf", 0.9137, 0.4557, 0.6556], ["N", 0.7666, 0.5737, 0.93], ["O", 0.6062, 0.9148, 0.6116], ["Hf", 0.6554, 0.1843, 0.6534], ["Al", 0.4174, 0.2806, 0.5379], ["O", 0.8953, 0.9328, 0.9624], ["O", 0.0768, 0.3504, 0.5407], ["Al", 0.3775, 0.8948, 0.5468], ["O", 0.4039, 0.0322, 0.5507], ["Hf", 0.5351, 0.8728, 0.9201], ["O", 0.2885, 0.9649, 0.9349], ["Hf", 0.9242, 0.3418, 0.8215], ["O", 0.4213, 0.8668, 0.8682], ["Al", 0.42, 0.9736, 0.7374], ["O", 0.4179, 0.4857, 0.6446], ["Al", 0.2786, 0.1229, 0.7802], ["O", 0.2052, 0.8221, 0.7685], ["Al", 0.097, 0.3357, 0.8969], ["Al", 0.0355, 0.1085, 0.7926], ["Hf", 0.9218, 0.1254, 0.8702], ["N", 0.8077, 0.4274, 0.8448], ["O", 0.2143, 0.6225, 0.7311], ["Al", 0.1538, 0.2773, 0.633], ["Al", 0.5033, 0.737, 0.706], ["O", 0.0085, 0.9797, 0.8956], ["O", 0.3465, 0.4133, 0.9519], ["Al", 0.0343, 0.9224, 0.8506], ["Al", 0.6974, 0.6208, 0.6282], ["Al", 0.7165, 0.385, 0.5984], ["N", 0.3533, 0.0013, 0.7881], ["Al", 0.0111, 0.6703, 0.5756], ["Hf", 0.2563, 0.6839, 0.5914], ["O", 0.8828, 0.3256, 0.7627], ["Hf", 0.4301, 0.703, 0.8561], ["O", 0.1004, 0.3603, 0.7415], ["O", 0.4917, 0.1018, 0.7411], ["O", 0.2944, 0.4339, 0.7097], ["O", 0.7305, 0.3349, 0.9079], ["O", 0.0273, 0.5353, 0.6974], ["Hf", 0.0994, 0.5237, 0.7559], ["Hf", 0.5449, 0.4275, 0.6706], ["O", 0.4272, 0.3072, 0.7611], ["O", 0.6619, 0.8722, 0.9534], ["O", 0.9736, 0.0198, 0.8227], ["O", 0.6265, 0.6931, 0.5921], ["O", 0.0224, 0.5856, 0.619], ["Hf", 0.8522, 0.4463, 0.9083], ["O", 0.7282, 0.501, 0.7716], ["Al", 0.12, 0.8995, 0.5685], ["N", 0.5761, 0.36, 0.859], ["O", 0.1578, 0.4421, 0.876], ["O", 0.4619, 0.2641, 0.6746], ["N", 0.4453, 0.8299, 0.7427], ["N", 0.5263, 0.2557, 0.942], ["O", 0.3984, 0.9957, 0.686], ["O", 0.1394, 0.7943, 0.9226], ["O", 0.9058, 0.7519, 0.5886], ["Hf", 0.6953, 0.7362, 0.8546], ["O", 0.148, 0.1932, 0.5907], ["N", 0.9718, 0.6923, 0.9555], ["Al", 0.4207, 0.2104, 0.7216], ["O", 0.7984, 0.4542, 0.6983], ["O", 0.0173, 0.4674, 0.8091], ["Al", 0.719, 0.3199, 0.8521], ["Hf", 0.5978, 0.8202, 0.7725], ["N", 0.9896, 0.9382, 0.5483], ["O", 0.9594, 0.0585, 0.6259], ["O", 0.8609, 0.3599, 0.5106], ["O", 0.5226, 0.2151, 0.5206], ["O", 0.5721, 0.9579, 0.8043], ["N", 0.127, 0.1259, 0.5156], ["N", 0.3099, 0.1764, 0.9458], ["O", 0.8089, 0.7723, 0.8974], ["O", 0.5645, 0.1423, 0.6048], ["Hf", 0.4537, 0.0129, 0.8398], ["O", 0.5765, 0.1008, 0.9935], ["O", 0.2201, 0.4711, 0.7859], ["O", 0.6308, 0.053, 0.5323], ["N", 0.4994, 0.0298, 0.91], ["O", 0.0128, 0.1647, 0.7442], ["O", 0.7941, 0.1683, 0.6363], ["O", 0.439, 0.3172, 0.5888], ["O", 0.4478, 0.8193, 0.9609], ["Al", 0.6097, 0.175, 0.5567], ["Hf", 0.8815, 0.7473, 0.7835], ["O", 0.7128, 0.0641, 0.9394], ["O", 0.1578, 0.2176, 0.8832], ["O", 0.826, 0.6738, 0.7366], ["Al", 0.2238, 0.9394, 0.796], ["N", 0.932, 0.1851, 0.566], ["O", 0.1968, 0.6478, 0.6526], ["O", 0.6685, 0.295, 0.7951], ["Hf", 0.0931, 0.6502, 0.9229], ["O", 0.035, 0.6589, 0.7778], ["N", 0.7469, 0.8295, 0.8027], ["O", 0.6006, 0.4275, 0.7237], ["O", 0.8781, 0.4023, 0.9647], ["O", 0.3515, 0.1255, 0.6187], ["O", 0.5456, 0.7959, 0.6635], ["O", 0.6547, 0.91, 0.7271], ["O", 0.2725, 0.3298, 0.6332], ["Hf", 0.3811, 0.4667, 0.5813], ["N", 0.1741, 0.8856, 0.8436], ["O", 0.3974, 0.8984, 0.6058], ["Hf", 0.6432, 0.0758, 0.734], ["Hf", 0.3085, 0.5606, 0.6795], ["O", 0.5556, 0.7445, 0.8218], ["O", 0.6842, 0.5124, 0.5884], ["O", 0.1083, 0.0463, 0.9711], ["O", 0.3229, 0.7606, 0.5469], ["Al", 0.55, 0.4949, 0.8674], ["Al", 0.3658, 0.0689, 0.9187], ["Al", 0.0684, 0.6336, 0.6654], ["N", 0.1556, 0.0519, 0.7766], ["N", 0.966, 0.1539, 0.9293], ["Al", 0.6092, 0.594, 0.5569], ["Hf", 0.4962, 0.7766, 0.6062], ["Hf", 0.7171, 0.5786, 0.7214], ["O", 0.7443, 0.7508, 0.649], ["O", 0.5214, 0.8417, 0.5496], ["Hf", 0.3187, 0.726, 0.7543], ["N", 0.9655, 0.566, 0.894], ["O", 0.6589, 0.8883, 0.8743], ["Hf", 0.9304, 0.2217, 0.6332], ["N", 0.6134, 0.0417, 0.672], ["N", 0.3489, 0.332, 0.8811], ["O", 0.3811, 0.6847, 0.6247], ["O", 0.8111, 0.0155, 0.8707], ["N", 0.8559, 0.3678, 0.6068], ["Hf", 0.6812, 0.8957, 0.6676], ["Al", 0.6283, 0.6082, 0.9336], ["O", 0.0582, 0.3747, 0.626], ["O", 0.1322, 0.6358, 0.857], ["Al", 0.3873, 0.2897, 0.9325], ["O", 0.744, 0.0637, 0.7784], ["Hf", 0.5225, 0.2848, 0.81], ["O", 0.3072, 0.2088, 0.5332], ["O", 0.1076, 0.3144, 0.9488], ["O", 0.4242, 0.5454, 0.8658], ["O", 0.8187, 0.2247, 0.8475], ["N", 0.6835, 0.2176, 0.7131], ["O", 0.9465, 0.8605, 0.7506], ["Hf", 0.122, 0.7419, 0.816], ["Al", 0.2815, 0.2236, 0.8603], ["Al", 0.9918, 0.0193, 0.9452], ["O", 0.0861, 0.9833, 0.6867], ["Al", 0.8728, 0.8582, 0.5572], ["O", 0.6361, 0.3449, 0.637], ["Hf", 0.3036, 0.4735, 0.8978], ["O", 0.7092, 0.2765, 0.5618], ["Hf", 0.0956, 0.4678, 0.577], ["Al", 0.583, 0.1145, 0.9406], ["O", 0.2026, 0.5543, 0.9424], ["O", 0.8342, 0.92, 0.6747], ["Hf", 0.7241, 0.9734, 0.8233], ["O", 0.3154, 0.7108, 0.8933], ["O", 0.931, 0.3134, 0.6834], ["Al", 0.7525, 0.5339, 0.8206], ["O", 0.3932, 0.9002, 0.4926], ["O", 0.2323, 0.9372, 0.5428], ["Hf", 0.1569, 0.1734, 0.9417], ["O", 0.8135, 0.6521, 0.8259], ["Hf", 0.655, 0.9169, 0.5552], ["Hf", 0.2566, 0.8496, 0.8964], ["O", 0.8037, 0.9652, 0.5775], ["Hf", 0.9648, 0.8864, 0.6961], ["O", 0.6397, 0.6105, 0.507], ["N", 0.4761, 0.5638, 0.5566], ["Hf", 0.2631, 0.3495, 0.757], ["N", 0.017, 0.5667, 0.5413], ["O", 0.3838, 0.4027, 0.5224], ["O", 0.4068, 0.6447, 0.7099], ["O", 0.6086, 0.6936, 0.7348], ["Al", 0.3811, 0.255, 0.6301], ["Al", 0.8504, 0.2958, 0.5569], ["O", 0.9837, 0.7461, 0.668], ["N", 0.2808, 0.1849, 0.7291], ["Al", 0.9142, 0.0453, 0.5771], ["Hf", 0.465, 0.0202, 0.6339], ["Al", 0.0653, 0.2178, 0.5495], ["Al", 0.8702, 0.7175, 0.6389], ["O", 0.3349, 0.6914, 0.8092], ["O", 0.5727, 0.7067, 0.9001], ["O", 0.9884, 0.8044, 0.8304]]}, "structure_after_r2scan": {"lattice_angstrom": [[13.113, 0.0, 0.0], [0.0, 13.113, 0.0], [0.0, 0.0, 33.647]], "sites_fractional": [["In", 0.0431, 0.0097, 0.4931], ["In", 0.2274, 0.2242, 0.4835], ["In", 0.9768, 0.4808, 0.4931], ["In", 0.2932, 0.783, 0.4838], ["In", 0.4899, 0.0345, 0.4919], ["In", 0.7766, 0.2814, 0.4713], ["In", 0.4857, 0.5202, 0.4965], ["In", 0.7235, 0.726, 0.4802], ["Sb", 0.1183, 0.3765, 0.4418], ["Sb", 0.3748, 0.1337, 0.4335], ["Sb", 0.129, 0.8699, 0.4397], ["Sb", 0.3759, 0.6237, 0.4379], ["Sb", 0.6141, 0.3915, 0.4415], ["Sb", 0.8856, 0.1129, 0.4425], ["Sb", 0.6162, 0.887, 0.4426], ["Sb", 0.8762, 0.6189, 0.4395], ["In", 0.0002, 0.2488, 0.3909], ["In", 0.2503, 0.998, 0.3896], ["In", 0.9987, 0.7475, 0.3903], ["In", 0.2455, 0.4961, 0.3908], ["In", 0.5072, 0.2574, 0.3891], ["In", 0.749, 0.9959, 0.3916], ["In", 0.5038, 0.7552, 0.3911], ["In", 0.7486, 0.5006, 0.3895], ["Sb", 0.125, 0.125, 0.341], ["Sb", 0.375, 0.375, 0.341], ["Sb", 0.125, 0.625, 0.341], ["Sb", 0.375, 0.875, 0.341], ["Sb", 0.625, 0.125, 0.341], ["Sb", 0.875, 0.375, 0.341], ["Sb", 0.625, 0.625, 0.341], ["Sb", 0.875, 0.875, 0.341], ["In", 0.0, 0.0, 0.2923], ["In", 0.25, 0.25, 0.2923], ["In", 0.0, 0.5, 0.2923], ["In", 0.25, 0.75, 0.2923], ["In", 0.5, 0.0, 0.2923], ["In", 0.75, 0.25, 0.2923], ["In", 0.5, 0.5, 0.2923], ["In", 0.75, 0.75, 0.2923], ["Sb", 0.125, 0.375, 0.2436], ["Sb", 0.375, 0.125, 0.2436], ["Sb", 0.125, 0.875, 0.2436], ["Sb", 0.375, 0.625, 0.2436], ["Sb", 0.625, 0.375, 0.2436], ["Sb", 0.875, 0.125, 0.2436], ["Sb", 0.625, 0.875, 0.2436], ["Sb", 0.875, 0.625, 0.2436], ["In", 0.0, 0.25, 0.1949], ["In", 0.25, 0.0, 0.1949], ["In", 0.0, 0.75, 0.1949], ["In", 0.25, 0.5, 0.1949], ["In", 0.5, 0.25, 0.1949], ["In", 0.75, 0.0, 0.1949], ["In", 0.5, 0.75, 0.1949], ["In", 0.75, 0.5, 0.1949], ["Sb", 0.125, 0.125, 0.1461], ["Sb", 0.375, 0.375, 0.1461], ["Sb", 0.125, 0.625, 0.1461], ["Sb", 0.375, 0.875, 0.1461], ["Sb", 0.625, 0.125, 0.1461], ["Sb", 0.875, 0.375, 0.1461], ["Sb", 0.625, 0.625, 0.1461], ["Sb", 0.875, 0.875, 0.1461], ["In", 0.998, 0.0063, 0.0951], ["In", 0.2398, 0.2568, 0.0954], ["In", 0.0039, 0.4987, 0.0951], ["In", 0.254, 0.7419, 0.0972], ["In", 0.4925, 0.0061, 0.0975], ["In", 0.751, 0.2523, 0.0958], ["In", 0.5011, 0.4988, 0.0959], ["In", 0.7484, 0.7498, 0.1], ["Sb", 0.1043, 0.3608, 0.0417], ["Sb", 0.3676, 0.1287, 0.0469], ["Sb", 0.1273, 0.8719, 0.0489], ["Sb", 0.368, 0.6127, 0.0457], ["Sb", 0.6433, 0.392, 0.0456], ["Sb", 0.8704, 0.1305, 0.0425], ["Sb", 0.6205, 0.8728, 0.0546], ["Sb", 0.8808, 0.6425, 0.0507], ["In", 0.9466, 0.2588, 0.9775], ["In", 0.2538, 0.9853, 0.9974], ["In", 0.9717, 0.7973, 0.9992], ["In", 0.2475, 0.4759, 0.9964], ["In", 0.5251, 0.2427, 0.0081], ["In", 0.7141, 0.0143, 0.0034], ["In", 0.5159, 0.732, 0.0068], ["In", 0.7684, 0.531, 0.9948], ["Hf", 0.782, 0.9225, 0.9197], ["Al", 0.88, 0.66, 0.9196], ["O", 0.5306, 0.1444, 0.8296], ["Hf", 0.7432, 0.3408, 0.7407], ["Al", 0.1086, 0.0613, 0.6366], ["Al", 0.6045, 0.3496, 0.9146], ["O", 0.5751, 0.4847, 0.9186], ["Al", 0.0604, 0.5223, 0.8561], ["N", 0.2515, 0.5288, 0.581], ["O", 0.174, 0.9776, 0.6058], ["O", 0.6183, 0.6264, 0.9834], ["O", 0.9821, 0.3555, 0.8817], ["O", 0.6373, 0.557, 0.6668], ["O", 0.1268, 0.7547, 0.5798], ["O", 0.8437, 0.5819, 0.6403], ["O", 0.3407, 0.0957, 0.867], ["O", 0.7776, 0.8168, 0.5297], ["O", 0.0175, 0.2075, 0.826], ["O", 0.2823, 0.2356, 0.8082], ["N", 0.1025, 0.1821, 0.6682], ["Hf", 0.2715, 0.0722, 0.5643], ["Hf", 0.153, 0.1052, 0.7166], ["O", 0.6506, 0.5725, 0.8463], ["Al", 0.9979, 0.2868, 0.7303], ["Hf", 0.9269, 0.4506, 0.6559], ["N", 0.7723, 0.57, 0.9308], ["O", 0.6186, 0.9092, 0.6125], ["Hf", 0.6691, 0.1789, 0.6533], ["Al", 0.4301, 0.2734, 0.5384], ["O", 0.9026, 0.9308, 0.962], ["O", 0.102, 0.3365, 0.5442], ["Al", 0.3957, 0.8847, 0.5461], ["O", 0.415, 0.0235, 0.5479], ["Hf", 0.5429, 0.87, 0.9203], ["O", 0.2959, 0.9629, 0.9354], ["Hf", 0.9345, 0.3409, 0.8214], ["O", 0.4297, 0.8637, 0.8684], ["Al", 0.431, 0.9706, 0.7381], ["O", 0.4301, 0.48, 0.645], ["Al", 0.2897, 0.1216, 0.7805], ["O", 0.2153, 0.8231, 0.768], ["Al", 0.1058, 0.337, 0.897], ["Al", 0.0455, 0.1071, 0.793], ["Hf", 0.9317, 0.1237, 0.8701], ["N", 0.816, 0.4245, 0.8445], ["O", 0.2235, 0.6202, 0.7315], ["Al", 0.1655, 0.2728, 0.6351], ["Al", 0.5131, 0.7328, 0.7065], ["O", 0.0211, 0.9786, 0.8961], ["O", 0.3516, 0.4121, 0.9533], ["Al", 0.0465, 0.9207, 0.8511], ["Al", 0.7104, 0.6141, 0.6284], ["Al", 0.7297, 0.3793, 0.5982], ["N", 0.3641, 0.9994, 0.7887], ["Al", 0.0227, 0.6621, 0.5766], ["Hf", 0.268, 0.678, 0.5927], ["O", 0.8955, 0.3232, 0.7627], ["Hf", 0.4372, 0.7003, 0.8554], ["O", 0.1108, 0.3558, 0.7419], ["O", 0.5039, 0.0989, 0.7417], ["O", 0.303, 0.4319, 0.709], ["O", 0.7354, 0.3325, 0.9074], ["O", 0.0396, 0.5299, 0.6976], ["Hf", 0.1103, 0.5198, 0.7561], ["Hf", 0.5573, 0.4207, 0.6704], ["O", 0.4383, 0.3025, 0.7604], ["O", 0.6689, 0.8748, 0.9546], ["O", 0.9852, 0.0183, 0.8235], ["O", 0.6395, 0.6878, 0.5928], ["O", 0.0357, 0.578, 0.6197], ["Hf", 0.8591, 0.4424, 0.9082], ["O", 0.7375, 0.4987, 0.7711], ["Al", 0.1318, 0.8909, 0.5687], ["N", 0.5827, 0.3559, 0.8574], ["O", 0.1651, 0.4448, 0.8768], ["O", 0.4736, 0.2574, 0.674], ["N", 0.4561, 0.8266, 0.7433], ["N", 0.5311, 0.2537, 0.9418], ["O", 0.4127, 0.9915, 0.6865], ["O", 0.1503, 0.7923, 0.925], ["O", 0.9173, 0.7441, 0.5894], ["Hf", 0.7044, 0.7332, 0.8545], ["O", 0.1528, 0.1732, 0.5963], ["N", 0.9772, 0.6911, 0.9562], ["Al", 0.4315, 0.2055, 0.7211], ["O", 0.8108, 0.4507, 0.6987], ["O", 0.0274, 0.4658, 0.8098], ["Al", 0.7275, 0.3166, 0.8517], ["Hf", 0.6078, 0.8164, 0.7724], ["N", 0.0009, 0.9321, 0.5497], ["O", 0.9783, 0.0547, 0.6267], ["O", 0.8739, 0.3572, 0.512], ["O", 0.5343, 0.2075, 0.5207], ["O", 0.5813, 0.9544, 0.8041], ["N", 0.1425, 0.1173, 0.5183], ["N", 0.315, 0.1746, 0.9458], ["O", 0.8142, 0.7686, 0.8986], ["O", 0.5772, 0.1356, 0.6048], ["Hf", 0.4633, 0.0106, 0.84], ["O", 0.5819, 0.0987, 0.9931], ["O", 0.2315, 0.4669, 0.7856], ["O", 0.6476, 0.047, 0.5334], ["N", 0.5058, 0.0268, 0.9105], ["O", 0.0225, 0.1589, 0.7445], ["O", 0.8084, 0.1599, 0.6377], ["O", 0.4547, 0.311, 0.5891], ["O", 0.4543, 0.8173, 0.9609], ["Al", 0.622, 0.1681, 0.5566], ["Hf", 0.8924, 0.7466, 0.7833], ["O", 0.7191, 0.0624, 0.9387], ["O", 0.165, 0.2184, 0.8826], ["O", 0.8369, 0.6709, 0.7372], ["Al", 0.2348, 0.9378, 0.7969], ["N", 0.9438, 0.1779, 0.5666], ["O", 0.2078, 0.6467, 0.6534], ["O", 0.6825, 0.2907, 0.7946], ["Hf", 0.0983, 0.6497, 0.9235], ["O", 0.0464, 0.6557, 0.7784], ["N", 0.7567, 0.8274, 0.8034], ["O", 0.6112, 0.4189, 0.7235], ["O", 0.8822, 0.3969, 0.9648], ["O", 0.3658, 0.1166, 0.618], ["O", 0.5571, 0.7898, 0.6638], ["O", 0.6684, 0.9044, 0.7273], ["O", 0.2855, 0.3206, 0.6315], ["Hf", 0.3929, 0.459, 0.5819], ["N", 0.1859, 0.8823, 0.8446], ["O", 0.4129, 0.8933, 0.6056], ["Hf", 0.6552, 0.0717, 0.734], ["Hf", 0.3209, 0.5588, 0.6788], ["O", 0.5645, 0.7414, 0.8217], ["O", 0.6981, 0.507, 0.5885], ["O", 0.1149, 0.0456, 0.9715], ["O", 0.3372, 0.7541, 0.5487], ["Al", 0.5565, 0.4912, 0.8657], ["Al", 0.3725, 0.0674, 0.9188], ["Al", 0.0801, 0.6291, 0.6659], ["N", 0.1666, 0.0512, 0.7784], ["N", 0.9734, 0.1519, 0.9296], ["Al", 0.6215, 0.5884, 0.5575], ["Hf", 0.5079, 0.769, 0.6067], ["Hf", 0.7287, 0.5761, 0.7212], ["O", 0.7554, 0.7423, 0.6508], ["O", 0.5355, 0.8361, 0.5497], ["Hf", 0.3267, 0.7246, 0.754], ["N", 0.9702, 0.5648, 0.8946], ["O", 0.6665, 0.8866, 0.8749], ["Hf", 0.9435, 0.2156, 0.6344], ["N", 0.6277, 0.0368, 0.6726], ["N", 0.353, 0.3335, 0.8826], ["O", 0.3918, 0.6799, 0.627], ["O", 0.8216, 0.0121, 0.8707], ["N", 0.8691, 0.3615, 0.6072], ["Hf", 0.6945, 0.8895, 0.6681], ["Al", 0.633, 0.6039, 0.9329], ["O", 0.0706, 0.3693, 0.6272], ["O", 0.1364, 0.6376, 0.8583], ["Al", 0.3917, 0.289, 0.9332], ["O", 0.7566, 0.0592, 0.7784], ["Hf", 0.5367, 0.2782, 0.8079], ["O", 0.3163, 0.2058, 0.537], ["O", 0.1164, 0.3134, 0.9487], ["O", 0.4317, 0.5432, 0.8643], ["O", 0.8282, 0.2226, 0.8486], ["N", 0.6957, 0.2124, 0.7129], ["O", 0.9584, 0.8566, 0.7484], ["Hf", 0.1338, 0.7396, 0.8154], ["Al", 0.2895, 0.224, 0.8602], ["Al", 0.9994, 0.0172, 0.9452], ["O", 0.1041, 0.9796, 0.6854], ["Al", 0.8851, 0.8514, 0.5584], ["O", 0.6498, 0.3391, 0.6369], ["Hf", 0.3111, 0.4742, 0.8985], ["O", 0.7222, 0.2699, 0.5617], ["Hf", 0.1101, 0.4594, 0.5775], ["Al", 0.5897, 0.1131, 0.9402], ["O", 0.2064, 0.5538, 0.9438], ["O", 0.8485, 0.9124, 0.6734], ["Hf", 0.7327, 0.9714, 0.8234], ["O", 0.3266, 0.7055, 0.8947], ["O", 0.9408, 0.3082, 0.684], ["Al", 0.7615, 0.5319, 0.8201], ["O", 0.4056, 0.8879, 0.492], ["O", 0.2421, 0.9258, 0.541], ["Hf", 0.1623, 0.1723, 0.9409], ["O", 0.8226, 0.6503, 0.8255], ["Hf", 0.6688, 0.9122, 0.5564], ["Hf", 0.2668, 0.8446, 0.8977], ["O", 0.8168, 0.9565, 0.5805], ["Hf", 0.981, 0.8842, 0.6943], ["O", 0.6492, 0.6064, 0.5075], ["N", 0.4877, 0.5592, 0.5585], ["Hf", 0.2729, 0.346, 0.756], ["N", 0.0309, 0.5581, 0.5421], ["O", 0.3959, 0.3958, 0.5229], ["O", 0.4166, 0.6412, 0.7109], ["O", 0.6182, 0.6886, 0.7352], ["Al", 0.3949, 0.2461, 0.6293], ["Al", 0.8645, 0.2898, 0.5576], ["O", 0.9963, 0.7413, 0.6683], ["N", 0.2921, 0.1792, 0.7291], ["Al", 0.9262, 0.0384, 0.579], ["Hf", 0.4801, 0.0134, 0.6345], ["Al", 0.0788, 0.2062, 0.5525], ["Al", 0.8817, 0.7127, 0.6402], ["O", 0.336, 0.6932, 0.8099], ["O", 0.5799, 0.7043, 0.9003], ["O", 1.0, 0.8045, 0.8294]]}, "definitions": "The barrier for holes is the channel's valence edge less the insulator's, and that for electrons is the insulator's conduction edge less the channel's. By our own rule, the glass's valence edge passes over one filled level for every 20 anions, which in oxides usually puts it 0.2 to 0.7 eV under the highest, and with nitrogen can put it further. Its conduction edge passes over up to as many empty levels that are spread over fewer than ten atoms.", "notes_on_the_results": {"caveats": ["The channel has next to no gap in this calculation, and any that the real one has would lower the barrier for electrons."]}, "run_times": ["r²SCAN and HSE06 on the channel's crystal in our DFT code (8 atoms): 59 s on 16 vCPUs (AMD EPYC).", "melt, quench and vibrations of the glass with PET-MAD, 6 runs (114 atoms): 3,104 to 4,281 s each on 4 vCPUs (AMD EPYC).", "r²SCAN relaxation of the glass in our DFT code, 6 runs (114 atoms): 205 to 747 s each on 16 vCPUs (Intel Xeon).", "levels of the glass in our DFT code, once with HSE06 and twice with dielectric-dependent PBE0, 6 runs (114 atoms): 409 to 640 s each on 16 vCPUs (AMD EPYC).", "melt and quench of the insulator on the channel with PET-MAD, 10 runs (296 atoms): 1,260 to 3,901 s each on 16 vCPUs (AMD EPYC).", "r²SCAN relaxation of the stack in our DFT code, 10 runs (296 atoms): 622 to 1,046 s each on 16 vCPUs (AMD EPYC, Intel Xeon)."]}